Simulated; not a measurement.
{"step": "CH2CH2CCCHCHC* + O* → CHCH2CCCHCHC* + OH*", "face": "Ir(211)", "about": "Part of a network of reactions for the thermal atomic layer deposition of Ir on itself. The slab was cut from the crystal at rev-vdW-DF2's lattice (a = 3.859 Å), and is 8.5 Å thick, with its lowest 50% of atoms held. It has (111) terraces three atoms wide, between (100) steps. In rev-vdW-DF2's tests of this slab with Cl, CO and an adatom, a finer k-mesh than the energies' moved an energy of adsorption by up to 0.008 eV (0.4%), a wider cell (where the site was the same) by 0.009 eV (0.5%), and more held layers by 0.02 eV (1.2%), where the percentages are of those energies' mean size.", "method": "Plane-wave PAW DFT in our DFT code. rev-vdW-DF2 made the structures and vibrations, from starts that learned potentials proposed, and r²SCAN+rVV10, optB88-vdW and RPBE are single points on those structures. optB88-vdW is close kin to rev-vdW-DF2, so their agreement shows little, and RPBE has no dispersion, so it binds large fragments too weakly. A star marks what is adsorbed. Each fragment is alone in its cell on a clean face, where a film that grows is crowded and rough. Energies are electronic, with no zero-point energy unless they say so. The slab is Ir72, with its lowest 36 atoms held, in a cell of 1.09 nm² by 25 Å, with a dipole correction. Its k-mesh is 2×2 shifted for structures and 3×3 shifted for energies, which are extrapolated from a Gaussian smearing of 0.2 eV. Each energy had a search for lower electronic states. rev-vdW-DF2's also tested for a magnet, and the other methods have spin only where it found one. Wavenumbers are with the slab held still, so by the reduced mass the stretch of a bond to one of its atoms is too low, by up to about half where that atom is much the lighter. Reactants and products are each at their lowest found, and apart, from runs that aren't among those timed here. Atoms count as bonded within 1.22 times the sum of their covalent radii plus 0.1 Å, and hollows of different stacking aren't told apart.", "search": "The learned potential PET-MAD began 18 scans and 40 guesses with the bonds half made, and refined the lowest, which it also tried at 24 other places. Another learned potential climbed from 32 copies of the lowest tops. A second search began from a low pose of CH2CH2CCCHCHC* that DFT had relaxed. DFT tried 6 of the lowest paths, and a lower one may exist. Moves between sites and conformers are taken to be faster than the step. One calculator jumped between all these structures, which is the likely cause of any warning on its trajectory's energy.", "known_errors": ["Against 15 barriers of small molecules on Ru, Rh, Ir and NiAl, derived from measurements (three are those of functionals that match molecular beams, one of them RPBE), the mean absolute error was 0.41 eV (46% of the mean size) in rev-vdW-DF2, 0.50 (55%) in r²SCAN+rVV10, 0.35 (39%) in optB88-vdW and 0.16 (18%) in RPBE. On average rev-vdW-DF2 put the 7 from the gas 0.56 eV (77%) too low, the 5 splittings on the surface 0.29 eV (31%) too low and the 3 recombinations 0.28 eV (22%) too high. In rev-vdW-DF2, 29 differences between them of over 0.2 eV (0.87 on average) were 58% off, and 86% had the right sign. So rev-vdW-DF2 missed our pass mark (0.2 eV and 25%, with differences under 50% off and 85% right in sign). RPBE met it. Trends between faces are barely tested. No measured case had a halogen, a precursor or a large ligand, or was on Mo or a silicide.", "A random 162 steps were searched again on PET-MAD alone, about three times as hard and from another seed. In rev-vdW-DF2 its top was over 0.1 eV lower (about 14% of a typical barrier) in 24, and that much higher in 11. Only 10 of the lower ones were converged saddles that lead to the products, and those were at most 0.5 eV lower.", "As a test of the program alone, VASP made r²SCAN+rVV10 single points on the same structures for 1099 steps of smaller fragments without spin. Its barriers differed from our DFT code's by a mean 0.004 eV (0.6% of their mean size), and by at most 0.03."], "outcome": "The top is a saddle that was converged on DFT's forces, with a negative curvature along its mode. DFT relaxations from its two sides gave the structures before and after it. Those could stop at 0.05 eV/Å, so either may be a shelf and no true minimum.", "top_above_the_reactants_eV": {"rev-vdW-DF2": 1.42, "r²SCAN+rVV10": 1.53, "optB88-vdW": 1.49, "RPBE": 1.53, "range": "0.11 eV, 7% of their mean size (0.11 eV without RPBE)"}, "reaction_energy_eV": {"rev-vdW-DF2": 0.01, "r²SCAN+rVV10": -0.05, "optB88-vdW": 0.08, "RPBE": -0.05, "range": "0.13 eV, of values near zero (0.13 eV without RPBE)", "signs": "differ"}, "rates": {"about": "By transition-state theory, at kT/h over the highest in free energy of the top and the two sides, with no tunnelling, diffusion or count of equivalent paths. Where two fragments meet, a constant is per site, and is to be multiplied by both coverages. The adsorbate's atoms vibrate harmonically on a rigid slab, with imaginary modes and those under 50 cm⁻¹ raised to that, which understates the entropy of what is loosely bound.", "°C": [200, 300, 400], "forward": {"rev-vdW-DF2_zero_point_change_to_the_top_eV": -0.17, "rev-vdW-DF2_prefactor_over_the_top_at_300_°C_per_s": "8.0e+12", "log10_rate_constant_per_s": {"rev-vdW-DF2": [-0.5, 1.9, 3.6], "r²SCAN+rVV10": [-1.6, 1.0, 2.8], "optB88-vdW": [-1.2, 1.3, 3.1], "RPBE": [-1.6, 1.0, 2.8], "range": [1.1, 0.9, 0.8], "range_without_RPBE": [1.1, 0.9, 0.8]}}, "backward": {"rev-vdW-DF2_zero_point_change_to_the_top_eV": -0.14, "rev-vdW-DF2_prefactor_over_the_top_at_300_°C_per_s": "4.5e+12", "log10_rate_constant_per_s": {"rev-vdW-DF2": [-1.0, 1.4, 3.1], "r²SCAN+rVV10": [-2.8, -0.1, 1.8], "optB88-vdW": [-0.9, 1.5, 3.1], "RPBE": [-2.7, 0.0, 1.9], "range": [1.9, 1.6, 1.3], "range_without_RPBE": [1.9, 1.6, 1.3]}}}, "in_rev-vdW-DF2": {"apart": {"CH2CH2CCCHCHC*": "C to 3 Ir; C to 1 Ir (×3); C to 2 Ir (×2)", "O*": "O to 2 Ir", "CHCH2CCCHCHC*": "C to 3 Ir; C to 1 Ir (×2); C to 2 Ir (×3)", "OH*": "O to 2 Ir"}, "along_the_path": {"before": {"eV_against_the_top_on_the_structures_mesh": -1.32, "parting_C11–H12_Å": 1.1, "forming_H12–O14_Å": 2.69, "bonded": "C to 3 Ir; C to 1 Ir (×3); C to 2 Ir (×2); O to 2 Ir"}, "top": {"eV_against_the_top_on_the_structures_mesh": 0.0, "parting_C11–H12_Å": 1.44, "forming_H12–O14_Å": 1.25, "bonded": "C to 3 Ir; C to 1 Ir (×3); C to 2 Ir (×2); O to 2 Ir"}, "after": {"eV_against_the_top_on_the_structures_mesh": -0.83, "parting_C11–H12_Å": 2.77, "forming_H12–O14_Å": 0.98, "bonded": "C to 3 Ir; C to 1 Ir (×3); C to 2 Ir (×2); O to 2 Ir"}}, "at_the_top": {"bonds_to_the_slab_Å": {"C1–Ir(s)": [1.99, 2.01, 2.08], "C2–Ir(s)": [2.46], "C4–Ir(s)": [2.19], "C6–Ir(s)": [2.08, 2.15], "C7–Ir(s)": [2.09, 2.12], "C11–Ir(s)": [2.02], "O14–Ir(s)": [2.02, 2.11]}, "own_bonds_Å": {"C1–C2": 1.45, "C2–C4": 1.46, "C4–C6": 1.45, "C6–C7": 1.45, "C7–C8": 1.54, "C8–C11": 1.52, "H12–O14": 1.25}, "bader_charge_e": -1.32, "bader_charges_e": {"C1": -0.34, "C2": -0.06, "C4": -0.07, "C6": -0.21, "C7": -0.19, "C8": 0.04, "C11": -0.28, "O14": -0.84}, "work_function_eV": {"clean": 5.53, "with_it": 4.85}, "d_band_centre_of_the_bonded_atoms_when_clean_eV": -2.09, "largest_move_of_a_slab_atom_Å": 0.19, "wavenumbers_cm-1": "1672i 134 209 238 265 266 317 352 408 416 426 438 478 507 532 544 563 654 692 733 779 830 865 905 977 993 1043 1103 1117 1183 1194 1206 1234 1269 1281 1351 1372 2854 2921 2952 3044 3061", "structure_Å": "C1 0.00 0.00 0.14; C2 -0.56 -0.65 1.31; H3 0.10 -1.02 2.10; C4 -1.87 -0.11 1.65; H5 -2.28 -0.20 2.66; C6 -2.42 0.81 0.67; C7 -3.41 1.88 0.69; C8 -3.34 3.00 1.74; H9 -3.99 2.74 2.60; H10 -2.30 2.99 2.12; C11 -3.67 4.41 1.26; H12 -2.73 5.43 1.66; H13 -4.59 4.82 1.69; O14 -1.96 6.41 1.62; Ir(s) 0.69 -1.07 -1.39; Ir(s) -1.44 0.74 -1.17; Ir(s) 1.07 1.55 -0.57; Ir(s) -2.89 7.57 0.12; Ir(s) -2.98 -1.17 0.09; Ir(s) -3.54 2.43 -1.33; Ir(s) -5.02 0.68 0.02; Ir(s) -3.26 4.97 -0.64; Ir(s) -0.80 5.86 0.06"}}, "run_times": ["a search for a fragment's poses with the learned potential PET-MAD (85 atoms): 1,144 s on 16 vCPUs (Intel Xeon).", "a search for a step's saddles with the learned potential PET-MAD, 2 runs (86 atoms): 992 to 1,414 s each on 16 vCPUs (AMD EPYC).", "rev-vdW-DF2 search for a saddle and its ends in our DFT code, with the learned potential PET-MAD choosing the steps, 3 runs (86 atoms): 749 to 1,066 s each on 16 vCPUs (AMD EPYC, Intel Xeon).", "rev-vdW-DF2 relaxation of a slab in our DFT code (72 atoms): 37 s on 16 vCPUs (AMD EPYC).", "rev-vdW-DF2 single point on a slab in our DFT code, with a search for lower electronic states, 3 runs (72 to 86 atoms): 23 to 973 s each on 16 vCPUs (AMD EPYC, Intel Xeon).", "r²SCAN+rVV10 single point on a slab in our DFT code, with a search for lower electronic states, 2 runs (72 to 86 atoms): 120 to 367 s each on 16 vCPUs (AMD EPYC, Intel Xeon).", "optB88-vdW single point on a slab in our DFT code, with a search for lower electronic states, 2 runs (72 to 86 atoms): 48 to 81 s each on 16 vCPUs (AMD EPYC, Intel Xeon).", "RPBE single point on a slab in our DFT code, with a search for lower electronic states, 2 runs (72 to 86 atoms): 37 to 127 s each on 16 vCPUs (AMD EPYC, Intel Xeon).", "searches for saddles and their ends with a learned potential, and not DFT (86 atoms): 23 s on one shared H100.", "rev-vdW-DF2 force constants of an adsorbate by finite differences in our DFT code, 3 runs (86 atoms): 609 to 1,413 s each on 16 vCPUs (Intel Xeon)."]}